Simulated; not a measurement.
{"formula": "LaPt2Ga2", "space_group": "I4/mmm", "property": "optical response and colour of a metal", "method": {"name": "r²SCAN", "program": "dft", "known_error": "In our tests on 21 metals, its reflectance near 633 nm missed the measured one by 4 percentage points in the median, but by 19 to 28 in copper, TiN and AuAl₂, and in an earlier test by 38 in VN."}, "notes": ["The spectrum is that of independent particles, without local fields or spin–orbit coupling. The free electrons' damping isn't calculated, but taken as 0.1 eV. The transitions between bands are smeared by 0.1 eV, and their lifetimes, which would smooth peaks and dips, are left out.", "A reflectance is a flat surface's at normal incidence, and the colour is that of its mirror reflection in daylight. They and ε are means over polarisations. The film is free-standing and has that mean ε, and the sunlight is AM1.5G. The sphere is far smaller than the wavelength, and a value for a range is a mean over photon energy.", "r²SCAN misplaces the f levels of La, so the transitions from or to them are unreliable.", "The lowest plasmon is taken as the first energy at which ε₁ rises through zero with an ε₂ under 2, or under 5 if that zero is sharp. The strongest peak of energy loss can lie far higher. Over 8 eV ε₁ often grazes zero, so the plasmon can be many eV wide, and another zero could have counted. Its energy hasn't been tested against measurement."], "caution": "The crystal's structure or ground state is in some doubt; see the notes after the results.", "structure": {"cell": {"a": 4.356, "c": 10.307}, "sites": [["La", "2a", 0, 0, 0], ["Pt", "4d", 0, 0.5, 0.25], ["Ga", "4e", 0, 0, 0.3738]], "relaxed_in": "r²SCAN", "starting_structure": "a calculated one from the Alexandria database"}, "values": {"unscreened_plasma_energy_of_free_electrons_eV": 5.73, "polarisation_of_plasmon_and_onset": "none, as they are those of the mean ε", "lowest_plasmon_eV": 13.34, "interband_onset_eV": null, "reflectance_percent": {"450 nm": 39, "550 nm": 44, "633 nm": 57, "650 nm": 58}, "permittivity_at_633_nm": {"ε1": -4.5, "ε2": 7.8}, "interband_ε2": {"0.5 eV": 49, "0.75 eV": 51, "1 eV": 31, "1.25 eV": 18, "1.5 eV": 11, "2 eV": 7.5, "3 eV": 8.8, "5 eV": 9.9}, "plasmonic_quality_−ε1/ε2_at_633_nm": 0.58, "colour_CIELAB": {"L*": 73, "a*": 10, "b*": 9, "C*": 14}, "sunlight_absorbed_by_an_opaque_piece_percent": 36, "daylight_through_a_10_nm_film_percent": 47, "width_of_hyperbolic_range_eV": 0.0, "absorption_of_a_small_sphere_in_water_um2_per_um3": {"400 to 700 nm": 27, "700 to 1350 nm": 4.8}, "mean_interband_ε2_from_800_to_2500_nm": 32}, "ground_state": {"method": "r²SCAN", "program": "dft", "energy_above_hull_meV_per_atom": 87, "magnetic_order": "none"}, "notes_on_the_results": {"notes": ["The free electrons' plasma energy is 5.73 eV (5.7 across c and 5.8 along c). The mean ε₁ first rises through zero at 2.42 eV, but with an ε₂ of 7.8 that is too damped to count as a plasmon. The lowest zero that is sharp, or has little loss, is the plasmon at 13.34 eV.", "Up to 8 eV, the mean ε₂ of the transitions between bands has local peaks of 9.6 at 2.8 eV and 10 at 4.9 eV. It is already over 1 at 0.3 eV, the lowest energy that is looked at, so no onset is given. A clear window, in which it stays under 1 just above the plasmon, is looked for only where the plasmon lies under 5 eV.", "At 633 nm, by axis, ε is −3.0 + 9.3i across c and −7.5 + 4.7i along c. Depending on the polarisation, it reflects 49% across c and 72% along c, a contrast of 22 points by the unrounded values.", "Between 0.5 and 5 eV, a small sphere of it in water absorbs with its most prominent peak at 2.18 eV, where its cross-section for each volume is 37 μm² per μm³ and ε is −3.3 + 3.8i for the polarisation that absorbs most. By 5 eV that cross-section has risen further, to 47. The sphere's plasmon needs ε₁ near −3.5 and a small ε₂.", "From 2.79 eV to 3.45 eV, ε₁ is negative for one polarisation and positive for another, and that is the widest of several such stretches. But to count as hyperbolic it has to be larger in size than ε₂ in both, and no such range is 0.05 eV wide. Within that stretch it comes nearest at 3.28 eV, where ε is −1.4 + 8.2i across c and 3.0 + 5.0i along c.", "The remaining notes are on the crystal's structure and ground state.", "The crystal lies 87 meV per atom above another structure of this formula, one built by analogy with a form of LaPd₂Ga₂, in space group P4/nmm."]}, "run_times": {"this_property": ["r²SCAN single point with independent-particle optics (5 atoms, 600 k-points, 90 bands, k·p interpolation between the k-points): 60 s on 4 vCPUs (Intel Xeon)."]}}